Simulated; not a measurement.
{"formula": "FeSn2F11", "space_group": "Ibam", "property": "effective masses", "method": {"name": "r²SCAN+U without spin–orbit coupling or phonons, as the bare bands' conductivity masses, averaged over each edge's carriers at 300 K", "program": "The DFT code and BoltzTraP2 26.3.1"}, "notes": ["A carrier's mass is the harmonic mean over directions.", "The distance to the next band is the least at one k-point, among the states within 0.1 eV of the edge.", "The moments are held in their order, which a real crystal may have lost at 300 K. Another order, even of nearly the same energy, can halve or double a heavy mass.", "Values are capped at 50 mₑ. A heavier mass is only rough, and the interpolation's noise can make it far too light.", "These masses can depend strongly on the U, and with the same U two codes differed by a quarter in one of our tests. Real carriers in such a crystal may hop as small polarons, which are left out.", "Coordinates of k are in the reciprocal axes of the conventional cell.", "The remaining notes are on the crystal's structure and ground state.", "In our tests on five chlorides and bromides, the gap in r²SCAN with a U was up to 1.5 eV too narrow. We have tested no fluoride, whose gap may be several eV too narrow.", "r²SCAN+U can choose the wrong magnetic order, or give one to a crystal that really has none."], "caution": "Some of these results are doubtful; see the notes after them.", "values": {"electron_mass_mₑ": "over 50", "electron_masses_by_direction_mₑ": {"along a": "over 50", "along b": "over 50", "along c": "over 50"}, "electron_density_of_states_mass_mₑ": 32, "effective_density_of_conduction_states_at_300_K_per_cm3": 4.6e+21, "conduction_bottom_at": "Γ", "distance_to_the_next_conduction_band_of_its_spin_eV": 0.08, "hole_mass_mₑ": 8.2, "hole_masses_by_direction_mₑ": {"along b": 4.7, "along a": 12, "along c": 14}, "hole_density_of_states_mass_mₑ": 9.6, "effective_density_of_valence_states_at_300_K_per_cm3": 7.4e+20, "valence_top_at": "near k = (0.74, 0, 0)", "distance_to_the_next_valence_band_of_its_spin_eV": 0.01}, "structure": {"cell": {"a": 7.634, "b": 9.463, "c": 10.013}, "sites": [["Fe", "4a", 0, 0, 0.25], ["Sn", "8j", 0.1278, 0.3105, 0], ["F", "4d", 0.5, 0, 0], ["F", "8j", 0.136, 0.7133, 0], ["F", "16k", 0.0819, 0.143, 0.1303], ["F", "16k", 0.2366, 0.4026, 0.1539]], "relaxed_in": "r²SCAN+U (U = 2.5 eV on Fe)", "starting_structure": "a calculated one from the Alexandria database"}, "ground_state": {"method": "r²SCAN+U", "program": "dft", "energy_above_hull_meV_per_atom": 99, "magnetic_order": "antiferromagnetic"}, "notes_on_the_results": {"notes": ["The conduction band comes within 0.02 eV of its bottom at a point near k = (0.74, 0, 0) too.", "Electrons, whose edge lies at Γ: 1200 mₑ along a, 2300 along b and 3700 along c, with a harmonic mean of 1900. Their band comes within 0.02 eV of that edge at a point near k = (0.74, 0, 0), where the gap counts as direct. Their density-of-states mass, with all bands and valleys, is 32.1 mₑ. At the edge's own wavevector, the next band of its spin lies 0.12 eV higher. Among the states within 0.1 eV of the edge, that vertical distance falls to about 0.08 eV."], "on_the_method": {"known_error": "We have no test on magnets or on bands as narrow as its electrons' and holes', whose masses depend strongly on the functional and the U, and whose real carriers often hop as small polarons."}}, "run_times": {"this_property": ["r²SCAN+U single point with band energies, 6 runs (28 atoms, 108 k-points, spin-polarised): from 26 s (bands at 1 k-point) to 3.7 min (bands at 320 k-points) on 16 vCPUs (AMD EPYC), summing to 10 min.", "BoltzTraP2, band interpolation and Boltzmann transport (28 atoms, 26 bands, 182 irreducible k-points): 7 s on 4 vCPUs (AMD EPYC).", "Together these used 2.8 vCPU-hours."]}}